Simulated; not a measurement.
{"formula": "GaNbO4", "space_group": "Pnc2", "property": "phonon spectrum", "method": {"name": "harmonic phonons by finite displacements in r²SCAN", "program": "The DFT code for the forces and phonopy 4.13 for the dynamical matrices, with our own scripts for the force constants, their interpolation and the sums", "known_error": "In our tests of r²SCAN on insulators without moments, the highest optical frequency at Γ, without any longitudinal shift, was typically 1.3% from the measured one (91 crystals) and the entropy at 298 K 1.2% (62), with nine in ten within about 6 and 4%, but one soft polar mode was 30% too low. Those tests had phonopy's usual interpolation, and not this one, which hasn't been tested against measurement. It's least sure for the softest sound waves, which it can make too stiff or too soft, and so for the displacements, above all in layers, chains or molecules."}, "notes": ["The force constants are from frozen waves at 8 distinct wavevectors, on a superlattice that is at least 9 Å across.", "The LO–TO splitting is from Born charges and ε∞ found by perturbation theory with r²SCAN.", "On a superlattice under 10 Å across the displacements may be off by 5% or more, since it has few of the long waves on which they rest.", "The sums over the modes are given whether or not the crystal survives to each temperature, and leave out anharmonicity and thermal expansion.", "An instability between the calculated wavevectors could be missed, as could a weak one to a uniform strain.", "The Debye temperature is that of a Debye spectrum with the same mean frequency, and can lie far from the usual one, which rests on the sound waves.", "Wavevectors q are in the reciprocal axes of the conventional cell.", "The remaining notes are on the crystal's structure and ground state.", "In a wide-gap oxide of Ti, V, Nb, Ta, Mo or W, the gap in r²SCAN is typically 0 to 15% below the measured edge of absorption, by our tests."], "values": {"has_imaginary_modes": false, "highest_frequency_cm-1": 854, "optical_frequencies_at_gamma_cm-1": [119, 145, 176, 186, 199, 204, 208, 224, 256, 265, 269, 276, 326, 332, 340, 357, 370, 412, 417, 432, 451, 458, 460, 490, 501, 540, 571, 613, 639, 678, 741, 741, 854], "frequencies_at_zone_boundary_cm-1": {"q = (0, 0, 1/2)": [68, 68, 121, 121, 162, 162, 199, 199, 204, 204, 257, 257, 280, 280, 311, 311, 339, 339, 393, 393, 408, 408, 460, 460, 461, 461, 519, 519, 537, 537, 673, 673, 707, 707, 834, 834], "q = (1/2, 1/2, 0)": [77, 77, 138, 138, 174, 174, 189, 189, 236, 236, 260, 260, 276, 276, 305, 305, 333, 333, 346, 346, 398, 398, 443, 443, 467, 467, 524, 524, 551, 551, 633, 633, 743, 743, 832, 832], "q = (1/2, 0, 0)": [85, 104, 105, 118, 156, 161, 195, 214, 215, 221, 244, 257, 273, 280, 304, 314, 316, 340, 364, 373, 390, 398, 409, 425, 486, 495, 504, 522, 572, 592, 635, 663, 707, 742, 811, 852], "q = (0, 1/2, 1/2)": [95, 95, 149, 149, 178, 178, 204, 204, 220, 220, 256, 256, 272, 272, 297, 297, 319, 319, 391, 391, 430, 430, 443, 443, 458, 458, 482, 482, 571, 571, 646, 646, 710, 710, 845, 845], "q = (0, 1/2, 0)": [107, 107, 118, 118, 186, 186, 206, 206, 233, 233, 240, 240, 262, 262, 286, 286, 339, 339, 346, 346, 390, 390, 438, 438, 496, 496, 510, 510, 584, 584, 605, 605, 752, 752, 851, 851], "q = (1/2, 1/2, 1/2)": [108, 108, 142, 142, 149, 149, 165, 165, 258, 258, 265, 265, 281, 281, 292, 292, 353, 353, 374, 374, 389, 389, 458, 458, 475, 475, 495, 495, 562, 562, 637, 637, 717, 717, 832, 832], "q = (1/2, 0, 1/2)": [109, 109, 140, 140, 189, 189, 199, 199, 228, 228, 252, 252, 268, 268, 288, 288, 347, 347, 374, 374, 398, 398, 460, 460, 473, 473, 508, 508, 585, 585, 610, 610, 754, 754, 826, 826]}, "dispersion_cm-1": {"(ζ, 0, 0)": {"ζ = 0": [0, 0, 0, 145, 147, 176, 187, 199, 204, 208, 240, 256, 265, 269, 316, 326, 332, 340, 369, 379, 412, 417, 451, 451, 458, 460, 490, 501, 571, 613, 639, 678, 698, 741, 810, 854], "ζ = 1/4*": [57, 69, 112, 131, 158, 172, 175, 198, 199, 213, 239, 252, 280, 284, 305, 308, 337, 355, 364, 365, 402, 408, 423, 435, 477, 491, 505, 512, 545, 621, 623, 684, 696, 742, 810, 853], "ζ = 1/2": [85, 104, 105, 118, 156, 161, 195, 214, 215, 221, 244, 257, 273, 280, 304, 314, 316, 340, 364, 373, 390, 398, 409, 425, 486, 495, 504, 522, 572, 592, 635, 663, 707, 742, 811, 852]}, "(0, ζ, 0)": {"ζ = 0": [0, 0, 0, 119, 145, 176, 185, 199, 205, 224, 256, 264, 269, 276, 295, 326, 332, 342, 357, 370, 412, 417, 432, 451, 458, 474, 498, 540, 571, 613, 624, 639, 741, 741, 851, 854], "ζ = 1/4*": [57, 72, 126, 129, 140, 181, 190, 204, 209, 231, 242, 244, 286, 288, 301, 302, 312, 333, 354, 363, 404, 404, 436, 441, 480, 487, 510, 525, 564, 599, 612, 628, 747, 747, 851, 852], "ζ = 1/2": [107, 107, 118, 118, 186, 186, 206, 206, 233, 233, 240, 240, 262, 262, 286, 286, 339, 339, 346, 346, 390, 390, 438, 438, 496, 496, 510, 510, 584, 584, 605, 605, 752, 752, 851, 851]}, "(0, 0, ζ)": {"ζ = 0": [0, 0, 0, 119, 145, 176, 185, 199, 204, 208, 224, 256, 265, 276, 303, 332, 340, 357, 370, 380, 412, 431, 432, 458, 460, 490, 501, 524, 540, 571, 639, 678, 699, 741, 809, 854], "ζ = 1/4*": [43, 45, 96, 117, 149, 160, 190, 199, 205, 230, 241, 241, 274, 278, 307, 323, 338, 351, 379, 381, 406, 440, 442, 448, 463, 473, 513, 527, 532, 557, 651, 686, 691, 730, 817, 849], "ζ = 1/2": [68, 68, 121, 121, 162, 162, 199, 199, 204, 204, 257, 257, 280, 280, 311, 311, 339, 339, 393, 393, 408, 408, 460, 460, 461, 461, 519, 519, 537, 537, 673, 673, 707, 707, 834, 834]}}, "density_of_states": {"bin_width_cm-1": 50, "percent_of_modes": [0, 4, 7, 8, 10, 11, 8, 8, 8, 9, 5, 4, 4, 2, 4, 1, 5, 1]}, "mean_frequency_cm-1": 386, "mean_frequency_by_element_cm-1": {"Ga": 214, "Nb": 257, "O": 461}, "debye_temperature_of_the_mean_frequency_K": 740, "widest_gap_cm-1": 0, "zero_point_energy_meV_per_atom": 71.8, "vibrational_free_energy_meV_per_atom": {"50 K": 72, "100 K": 71, "200 K": 63, "298 K": 49, "600 K": -30, "1000 K": -189}, "vibrational_entropy_J_per_K_mol_atoms": {"50 K": 0.8, "100 K": 3.5, "200 K": 10.7, "298 K": 17.2, "600 K": 31.9, "1000 K": 44.0}, "isochoric_heat_capacity_J_per_K_mol_atoms": {"50 K": 2.0, "100 K": 6.6, "200 K": 14.3, "298 K": 18.5, "600 K": 22.9, "1000 K": 24.2}, "isochoric_specific_heat_at_298_K_J_per_g_K": 0.489, "mean_on_site_force_constant_N_per_m": {"Ga": 236, "Nb": 518, "O": 234}, "rms_displacement_along_one_axis_at_298_K_Å": {"Ga": 0.069, "Nb": 0.059, "O": 0.073}, "rms_displacement_along_one_axis_at_0_K_Å": {"Ga": 0.038, "Nb": 0.032, "O": 0.053}, "rms_displacement_by_axis_at_298_K_Å": {"Ga": {"a": 0.06, "b": 0.07, "c": 0.077}, "Nb": {"a": 0.06, "b": 0.057, "c": 0.06}, "O": {"a": 0.071, "b": 0.074, "c": 0.075}}}, "structure": {"cell": {"a": 4.913, "b": 4.657, "c": 5.58}, "sites": [["Ga", "2a", 0, 0, 0], ["Nb", "2b", 0.5, 0, 0.3658], ["O", "4c", 0.1809, 0.2295, 0.2783], ["O", "4c", 0.3248, 0.7241, 0.5569]], "relaxed_in": "r²SCAN", "starting_structure": "a calculated one from the Alexandria database"}, "ground_state": {"method": "r²SCAN", "program": "dft", "energy_above_hull_meV_per_atom": 22, "magnetic_order": "none"}, "notes_on_the_results": {"notes": ["For the interpolation, each force constant, apart from the dipoles' part, which is summed by Ewald's method, is shared among its pair's periodic images, with weights that fall as the seventh power of their distance, and the shares are then adjusted to meet Born and Huang's conditions of rotational invariance and zero stress. That leaves the modes at the superlattice's own wavevectors as they were calculated.", "The optical frequencies at Γ are without the shift of the longitudinal modes, which takes none above the highest.", "The zone's boundary is listed only where a wave doubles the cell. The softest mode there has 45% of its kinetic energy on Nb, 37% on Ga and 18% on O.", "The spectrum has no gap wider than 6 cm⁻¹.", "The dispersion's lines are in the reciprocal axes of the conventional cell, and run from Γ up to the wave that doubles the primitive cell. A point with * is interpolated, which is least sure for the lowest branches, and can make a real mode imaginary, or an imaginary one real. At ζ = 0 the longitudinal modes have their shift for that direction. On a superlattice under 10 Å across, a low mode with * can be off by half or more, as one was in our test of HfVGe.", "The remaining notes are on the crystal's structure and ground state.", "The crystal lies 22 meV per atom above another structure of this formula, one from the Materials Project in space group C2/m."]}, "run_times": {"this_property": ["r²SCAN single point, 86 runs: from 12 s (12 atoms, 96 k-points) to 36 s (24 atoms, 48 k-points) on 4 vCPUs (AMD EPYC), summing to 39 min.", "r²SCAN DFPT permittivity and Born charges with their ground state (12 atoms, 72 k-points, further k-points of its own for the field's response): 9 s on 16 vCPUs (AMD EPYC).", "phonopy, phonon spectrum and thermal properties from given force constants (12 atoms): 5 s on 4 vCPUs (Intel Xeon).", "phonopy, phonon spectrum and thermal properties from given force constants (12 atoms): 16 s on 1 vCPU (Intel Xeon).", "phonopy, phonon density of states from given force constants (12 atoms): 5 s on 1 vCPU (Intel Xeon).", "phonopy, phonon dispersion from given force constants (12 atoms): 1 s on 1 vCPU (Intel Xeon).", "Together these used 2.7 vCPU-hours."]}}